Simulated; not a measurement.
{"formula": "Ac2O2(CN2)", "space_group": "P-3m1", "property": "orbital make-up of the electronic states", "method": {"name": "r²SCAN, with Löwdin's projections of the states", "program": "our DFT code", "known_error": "In our tests on 61 crystals, our DFT code and VASP agreed within 0.05 eV on a centre and 1 point on a share nine times in ten, but another choice of orbitals often changes a share by 10 to 60% of itself, and typically moves a centre by 0.1 eV, or by 0.3 for an early metal's d and 0.7 for a metal's p."}, "notes": ["Our DFT code projects the states on free atoms' orbitals, made orthogonal by Löwdin's method, and our own script averages over energy, so counts and shares are approximate.", "A shell's centre is the mean energy of the middle 80% of its filled states, over all its element's atoms, and its marks are the means around their 10% and 90% points. Its count includes its share of the bonds, so a formally empty shell has one too.", "What a shell has below the lowest energy that is counted, as in the 2s bands of N, O and F, is left out, so its count can be short.", "Energies are from the valence-band top, and states are counted down to −12 eV. A shell may have gaps between its marks, so its centre is a mean and needn't be a level. Weight in a distant band can pull a mark far out, and the centre too.", "The shares of the highest filled and the lowest empty state are means over any states that are degenerate with them. Those within 0.3 eV can differ, since a flatter band nearby can outweigh that state.", "The d shell of Ac is wide enough to take in part of the neighbours' states, so its weight in the filled states can be too high.", "The f shell of Ac is empty in the free atom, so its count is mixed in from other states, and its weight in the filled states depends much on the projection.", "The values leave out spin–orbit coupling.", "The remaining notes are on the crystal's structure and ground state.", "The gap in r²SCAN is typically 20 to 30% too narrow, by our tests."], "caution": "Some of these results are doubtful; see the notes after them.", "values": {"filled_shells": {"Ac 6d": {"electrons_per_atom": 1.1, "centre_eV": -2.18, "lower_mark_eV": -4.8, "upper_mark_eV": -0.8}, "Ac 5f": {"electrons_per_atom": 0.4, "centre_eV": -1.64, "lower_mark_eV": -4.9, "upper_mark_eV": -0.3}, "C 2p": {"electrons_per_atom": 1.9, "centre_eV": -4.38, "lower_mark_eV": -4.6, "upper_mark_eV": -4.0}, "O 2p": {"electrons_per_atom": 4.7, "centre_eV": -1.43, "lower_mark_eV": -2.0, "upper_mark_eV": -0.5}, "N 2p": {"electrons_per_atom": 3.8, "centre_eV": -2.65, "lower_mark_eV": -5.1, "upper_mark_eV": -0.2}}, "shares_within_0.3_eV_of_the_valence_band_top_percent": {"N 2p": 66, "O 2p": 23, "Ac 5f": 4, "Ac 6d": 3, "the rest": 4}, "shares_within_0.3_eV_of_the_conduction_band_bottom_percent": {"Ac 6d": 17, "O 2p": 3, "Ac 5f": 1, "the rest": 79}, "shares_of_the_highest_filled_state_percent": {"N 2p": 68, "O 2p": 24, "Ac 5f": 2, "the rest": 5}, "shares_of_the_lowest_empty_state_percent": {"Ac 6d": 13, "O 2p": 3, "the rest": 84}}, "structure": {"cell": {"a": 4.161, "c": 8.562}, "sites": [["Ac", "2d", "1/3", "2/3", 0.3141], ["C", "1a", 0, 0, 0], ["O", "2d", "1/3", "2/3", 0.6039], ["N", "2c", 0, 0, 0.1437]], "relaxed_in": "r²SCAN", "starting_structure": "a calculated one, made by putting other elements into a structure from the Materials Project or the Crystallography Open Database and relaxing it with the learned potential PET-OMat"}, "ground_state": {"method": "r²SCAN", "program": "our DFT code", "energy_above_hull_meV_per_atom": 0, "magnetic_order": "none"}, "notes_on_the_results": {"notes": ["The rest of the states lies in shells that aren't named, such as most elements' outer s, or in no orbital, as between the atoms. At the conduction-band bottom it is so large that the named shells are a poor description. Most metals' empty p shells aren't projected on, so their neighbours' counts and shares take in part of that weight."]}, "run_times": {"this_property": ["Our DFT code, r²SCAN single point with density of states (7 atoms, 147 k-points, 1,575-point k-mesh for the density of states): 13 s on 16 vCPUs (Intel Xeon)."]}}